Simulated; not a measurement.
{"material": "amorphous Ti₈₂Al₁₈ oxide", "nominal_atomic_percent": {"Al": 6.19, "O": 65.64, "Ti": 28.18}, "how_its_cells_were_made": "The learned potential PET-MAD-S 1.6 cooled 6 melts of about 99 atoms (starting temperature 2800 to 3200 K) at 62 to 210 K/ps, with its pressure corrected to DFT's, to 45% of their starting temperature, and then to 300 K in a few ps. VASP, in r²SCAN+rVV10 without spin, then relaxed each glass's atoms and volume at 0 K. Springs kept the hot anions from pairing. So fast a quench leaves more disorder than a real glass has, and the composition may really crystallise or unmix.", "cell": "Number 5 of 6. One cell's values scatter about the glass's.", "atoms_in_the_cell": {"Al": 6, "O": 65, "Ti": 28}, "structure": {"method": "A learned potential's quench, last relaxed in r²SCAN+rVV10 by our DFT code.", "cubic_cell_side_angstrom": 10.397, "positions_angstrom": {"Al": [[8.9, 1.62, 6.71], [6.78, 5.03, 2.86], [6.55, 7.3, 8.15], [7.64, 9.63, 0.98], [7.41, 3.73, 5.85], [7.62, 9.89, 8.12]], "O": [[3.79, 3.05, 7.88], [8.83, 7.91, 5.12], [2.06, 0.04, 4.66], [7.2, 3.3, 2.76], [9.76, 1.56, 8.37], [5.51, 6.82, 9.57], [4.83, 4.45, 2.7], [7.57, 5.71, 8.64], [4.11, 3.66, 5.03], [10.33, 4.93, 4.73], [1.97, 2.3, 9.42], [8.68, 10.07, 6.59], [7.87, 2.14, 5.19], [4.63, 0.98, 9.28], [0.19, 7.84, 8.58], [6.05, 3.65, 6.93], [4.13, 6.85, 1.17], [2.66, 0.76, 7.15], [6.01, 9.11, 8.46], [1.48, 0.67, 2.46], [5.9, 6.75, 2.94], [9.68, 6.26, 6.8], [3.03, 4.69, 10.09], [3.69, 6.71, 4.62], [1.83, 4.28, 6.49], [4.4, 9.24, 3.93], [0.05, 1.65, 0.62], [4.26, 1.28, 3.42], [9.78, 6.1, 0.19], [5.13, 1.09, 6.17], [8.31, 3.3, 10.15], [3.84, 8.69, 6.54], [9.51, 0.24, 4.04], [0.67, 9.77, 7.23], [5.85, 9.21, 0.83], [1.84, 6.71, 10.31], [0.17, 8.56, 0.95], [6.45, 9.13, 5.27], [3.27, 8.44, 9.33], [1.13, 7.95, 5.64], [8.28, 10.14, 9.76], [8.24, 8.8, 2.57], [6.92, 0.43, 3.57], [5.54, 3.35, 9.66], [8.23, 8.03, 7.97], [8.9, 3.58, 6.86], [7.4, 5.09, 4.73], [6.64, 5.34, 1.01], [8.42, 5.9, 2.68], [1.92, 2.85, 3.8], [5.91, 6.84, 6.59], [9.9, 2.66, 3.31], [7.25, 1.3, 7.86], [3.29, 10.13, 1.02], [8.04, 0.96, 1.45], [0.26, 1.75, 5.99], [2.3, 8.25, 2.89], [7.82, 7.73, 0.49], [0.69, 4.14, 1.37], [1.4, 10.32, 9.63], [0.0, 7.02, 3.24], [2.22, 5.42, 3.13], [3.23, 2.45, 1.21], [3.61, 5.91, 7.82], [0.19, 4.86, 8.64]], "Ti": [[9.86, 8.43, 6.77], [0.05, 4.58, 6.73], [8.97, 6.17, 4.43], [4.02, 6.09, 2.84], [0.62, 1.28, 4.26], [5.42, 0.25, 4.6], [1.27, 8.49, 9.92], [3.64, 6.52, 9.49], [8.13, 1.91, 3.17], [6.02, 7.21, 1.06], [9.29, 6.41, 8.79], [1.85, 1.15, 0.72], [8.1, 9.47, 4.31], [9.34, 7.36, 1.62], [3.02, 9.98, 2.85], [1.18, 1.1, 8.13], [2.3, 9.62, 6.26], [1.67, 7.12, 4.07], [1.09, 5.01, 10.27], [5.54, 2.02, 7.65], [6.97, 4.4, 9.89], [4.68, 9.67, 9.77], [0.74, 4.08, 3.18], [3.76, 3.02, 3.41], [3.7, 2.97, 9.9], [8.93, 1.55, 10.18], [4.98, 7.84, 5.47], [3.63, 4.36, 6.71]]}}, "density": {"method": "The volume that VASP's r²SCAN+rVV10 gave after the learned potential's quench.", "known_error": "It was 4% from the measured density (root mean square) in 45 oxide glasses and dense films.", "g_per_cm3": 3.76}, "thermal_conductivity": {"method": "Calculated by the harmonic theory of Allen and Feldman, in r²SCAN+rVV10 without spin, by our plane-wave PAW DFT code. That relaxed the cell's atoms again at its volume, to 0.003 eV/Å, and found its force constants by perturbation theory, at 500 eV and Γ. They were interpolated to 4×4×4 wavevectors, with the long-ranged forces of the Born charges. A mode's diffusivity sums its couplings to the others by the heat flux, and we gave that sum's delta function a Gaussian's standard deviation of 1.3 meV, which is four spacings of the lower half of the modes. The modes have Bose–Einstein statistics, and the structure is frozen at every temperature. Anharmonicity, the long free paths of sound waves, any electrons' heat and a film's interfaces are left out.", "known_error": "It usually reads low, and it failed its check on films. For about 55 bulk oxide glasses at room temperature, it gave a median 0.8 of the measured value, and 0.65 to 1.1 for eight in ten. About a quarter of those were measured as diffusivities, which we multiplied by our own heat capacities. For 19 oxide and nitride films the median was 0.8 too, but that range was 0.5 to 1.6, and it predicted the changes between one laboratory's films no better than assuming none. In–Zn and In–Ga–Zn oxides read 0.45 to 0.75, and no oxide of Hf or Zr could be checked. Other temperatures are nearly unchecked, and the cold values can be much lower still, as Si₃N₄'s was at 100 K.", "at_300_k_w_per_m_k": 1.21, "along_x_y_and_z_at_300_k_w_per_m_k": [1.28, 1.23, 1.13], "by_temperature_w_per_m_k": {"100 K": 0.529, "150 K": 0.786, "200 K": 0.976, "250 K": 1.11, "300 K": 1.21, "400 K": 1.34, "500 K": 1.41, "600 K": 1.45}}, "dielectric_response": {"method": "Perturbation theory in r²SCAN+rVV10 by our DFT code, on a shifted 2×2×2 mesh, with the ions' part from the harmonic modes at Γ. One soft mode can dominate that part in a cell.", "known_error": "These weren't themselves checked against measurements. In 356 oxide cells both constants were a median 2% above those of a method in VASP, whose static constant erred by about 25% against measured oxides. That one was 1.6 to 1.8 times too high for five of nine films with much La or Zr, and only 0.4 to 0.6 of the four highest measured constants, those of Nb₂O₅, SrTa₂O₆, LaLuO₃ and a bismuth borate.", "electronic_dielectric_constant": 5.05, "static_dielectric_constant": 22.9, "mean_born_charges_e": {"Al": 3.33, "O": -2.54, "Ti": 5.17}}, "notes_on_the_results": {"remarks": ["1 of the 6 melts showed Bragg peaks at first, and ended amorphous only when cooled again, faster."]}, "run_times": ["r²SCAN+rVV10 relaxation, perturbation theory with a field and Allen–Feldman sums in our DFT code (99 atoms): 569 s on 16 vCPUs (AMD EPYC)."]}